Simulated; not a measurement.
{"formula": "KLaRhO3", "space_group": "C2/m", "property": "magnetic ground state among collinear orders", "method": {"name": "r²SCAN", "program": "dft", "known_error": "On oxides and halides that come out as metals without a U in our tests, it told rightly whether a magnet has a net moment or is an antiferromagnet in 25 of 44, and gave moments to 32 of 38 that have no magnetic order. Its competing phases and elements may have used any of our builds. Put on one zero, their energies agreed within 0.13 meV per atom in nine of ten, but about one magnetic run in fifty ended in another state."}, "notes": ["The moments are spins alone, and a site's is that within a sphere whose radius is about 0.4 of its atom's shortest bond. That holds only a third to three quarters of a 4d or 5d ion's spin.", "A label such as O1 counts that element's sites, in the structure's order.", "Without a U, r²SCAN can turn an insulating oxide or halide with moments into a metal.", "r²SCAN can give a metal moments that are too large, or that the real one lacks, and can choose the wrong order."], "caution": "Some of these results are doubtful; see the notes after them.", "values": {"magnetic_order": "antiferromagnetic", "kind_of_order_is_decided_in_this_method": false, "net_moment_μB_per_formula_unit": 0.0, "site_moments_μB": {"Rh": [0.56, -0.56], "O1": [0.25, -0.25]}, "list_of_orders": [{"order": "spins opposed in all of the Rh–Rh pairs at 3.29 Å, all at 4.25 Å and none at 6.82 Å", "energy_meV_per_magnetic_atom": -10.0}, {"order": "the ground state's order (spins opposed in all of the Rh–Rh pairs at 3.29 Å, all at 4.25 Å and all at 6.82 Å)", "energy_meV_per_magnetic_atom": -10.0}, {"order": "spins opposed in all of the Rh–Rh pairs at 3.29 Å, none at 4.25 Å and none at 6.82 Å", "energy_meV_per_magnetic_atom": -9.5}, {"order": "spins opposed in all of the Rh–Rh pairs at 3.29 Å, none at 4.25 Å and all at 6.82 Å", "energy_meV_per_magnetic_atom": -9.5}, {"order": "parallel spins", "energy_meV_per_magnetic_atom": 0}]}, "structure": {"cell": {"a": 13.545, "b": 3.874, "c": 7.588, "beta": 105.78}, "sites": [["K", "4i", 0.1406, 0, 0.0635], ["La", "4i", 0.1526, 0, 0.5844], ["Rh", "4i", 0.4941, 0, 0.7164], ["O", "4i", 0.0066, 0, 0.2864], ["O", "4i", 0.3332, 0, 0.6322], ["O", "4i", 0.3482, 0, 0.2168]], "relaxed_in": "r²SCAN", "starting_structure": "a calculated one from the Alexandria database"}, "ground_state": {"method": "r²SCAN", "program": "dft", "energy_above_hull_meV_per_atom": 50}, "notes_on_the_results": {"notes": ["By their coarse meshes of k-points, the list's energies can be several meV off.", "The magnetic order is undecided, since the lowest states are too close to rank with confidence. One of them has a net moment of 1.0 μB per formula unit, and the values are for another. Spins are opposed in all of the Rh–Rh pairs at 3.33 Å and in none at 3.87 Å. The spins form alternating (001) layers, 3.2 to 4.1 Å apart. The pairs that O bridges at over 140° are Rh–O–Rh at 3.87 Å (179°), all parallel.", "This is the lowest state found from 13 collinear starts. The list's distances and energies, per Rh, are from rougher runs with fewer k-points, on the structure relaxed from parallel spins. With the two compared states relaxed and with the full k-points, this state lies 3.5 meV per Rh below parallel spins. The list leaves out further states, from +0.2 up.", "The ground state leaves out spin–orbit coupling, which is strong on Rh, and can change or remove the moments, and with them the order and any gap."]}}